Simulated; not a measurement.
{"formula": "LiLuP4O12", "space_group": "C2/c", "property": "electric field gradients and quadrupole couplings", "method": {"name": "r²SCAN", "program": "dft", "known_error": "In our tests on 74 crystals, 83 quadrupole couplings of various elements lay typically 10% from the measured ones, and within 25% four times in five, though small ones can be far off."}, "notes": ["The gradients are for atoms at rest. Vzz is the tensor's principal value of largest size. A coupling is the size of eQVzz/h, for the isotope's tabulated quadrupole moment Q (Stone, IAEA, INDC(NDS)-0833, 2021). A site's number counts its element's sites in the structure's order.", "Spin–orbit coupling is left out, which can move the gradients at and beside Lu. In our tests it moved some heavy elements' by next to nothing, and Bi's in Bi₂Se₃ by over half.", "The remaining notes are on the crystal's structure and ground state.", "The gap in r²SCAN is typically 20 to 30% too narrow, by our tests."], "structure": {"cell": {"a": 16.121, "b": 7.01, "c": 9.473, "beta": 125.86}, "sites": [["Li", "4e", 0, 0.2082, 0.25], ["Lu", "4e", 0, 0.7042, 0.25], ["P", "8f", 0.1367, 0.0504, 0.6162], ["P", "8f", 0.1448, 0.3526, 0.1921], ["O", "8f", 0.0644, 0.0027, 0.4265], ["O", "8f", 0.068, 0.4214, 0.2199], ["O", "8f", 0.1122, 0.2147, 0.6854], ["O", "8f", 0.1272, 0.3822, 0.0211], ["O", "8f", 0.1549, 0.1285, 0.2344], ["O", "8f", 0.2456, 0.0752, 0.6507]], "relaxed_in": "r²SCAN", "starting_structure": "a guess, made by putting other elements into another crystal's structure, and relaxing or resizing it with learned potentials"}, "values": {"sites": {"Li": {"Vzz_1e21_V_per_m2": -0.185, "asymmetry": 0.32, "Vzz_axis": "along b", "isotope": "7Li", "quadrupole_coupling_size_MHz": 0.179, "highest_NQR_line_MHz": 0.091}, "Lu": {"Vzz_1e21_V_per_m2": 9.1, "asymmetry": 0.74, "isotope": "175Lu", "quadrupole_coupling_size_MHz": 768, "highest_NQR_line_MHz": 155}, "P1": {"Vzz_1e21_V_per_m2": -6.84, "asymmetry": 0.65}, "P2": {"Vzz_1e21_V_per_m2": -7.13, "asymmetry": 0.64}, "O1": {"Vzz_1e21_V_per_m2": 8.82, "asymmetry": 0.33, "isotope": "17O", "quadrupole_coupling_size_MHz": 5.46, "highest_NQR_line_MHz": 1.61}, "O2": {"Vzz_1e21_V_per_m2": 8.77, "asymmetry": 0.18, "isotope": "17O", "quadrupole_coupling_size_MHz": 5.43, "highest_NQR_line_MHz": 1.62}, "O3": {"Vzz_1e21_V_per_m2": 8.88, "asymmetry": 0.06, "isotope": "17O", "quadrupole_coupling_size_MHz": 5.5, "highest_NQR_line_MHz": 1.65}, "O4": {"Vzz_1e21_V_per_m2": 8.31, "asymmetry": 0.27, "isotope": "17O", "quadrupole_coupling_size_MHz": 5.14, "highest_NQR_line_MHz": 1.52}, "O5": {"Vzz_1e21_V_per_m2": 13.0, "asymmetry": 0.37, "isotope": "17O", "quadrupole_coupling_size_MHz": 8.06, "highest_NQR_line_MHz": 2.36}, "O6": {"Vzz_1e21_V_per_m2": 13.8, "asymmetry": 0.3, "isotope": "17O", "quadrupole_coupling_size_MHz": 8.55, "highest_NQR_line_MHz": 2.52}}}, "ground_state": {"method": "r²SCAN", "program": "dft", "energy_above_hull_meV_per_atom": 0, "magnetic_order": "none"}, "run_times": {"this_property": ["r²SCAN single point with electric field gradients (36 atoms, 96 k-points): 25 s on 16 vCPUs (Intel Xeon)."]}}